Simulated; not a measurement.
{"formula": "TmAgSe2", "space_group": "P2_12_12_1", "property": "phonon spectrum", "method": {"name": "harmonic phonons by finite displacements in r²SCAN", "program": "Our DFT code for the forces and phonopy 4.13 for the dynamical matrices, with our own scripts for the force constants, their interpolation and the sums", "known_error": "In our tests of r²SCAN on insulators without moments, the highest optical frequency at Γ, without any longitudinal shift, was typically 1.3% from the measured one (91 crystals) and the entropy at 298 K 1.2% (62), with nine in ten within about 6 and 4%, but one soft polar mode was 30% too low. Those tests had phonopy's usual interpolation, and not this one, which hasn't been tested against measurement. It's least sure for the softest sound waves, which it can make too stiff or too soft, and so for the displacements, above all in layers, chains or molecules."}, "notes": ["The force constants are from frozen waves at 8 distinct wavevectors, on a superlattice that is at least 8 Å across.", "The LO–TO splitting is from Born charges and ε∞ found by perturbation theory in our DFT code with r²SCAN.", "The optical frequencies at Γ are without the shift of the longitudinal modes.", "On a superlattice under 10 Å across the displacements may be off by 5% or more, since it has few of the long waves on which they rest.", "The sums over the modes are given whether or not the crystal survives to each temperature, and leave out anharmonicity and thermal expansion.", "The sums also lack the part of the 4f electrons that are held in the core.", "An instability between the calculated wavevectors could be missed, as could a weak one to a uniform strain.", "The Debye temperature is that of a Debye spectrum with the same mean frequency, and can lie far from the usual one, which rests on the sound waves.", "Wavevectors q are in the reciprocal axes of the conventional cell.", "Our tests of these vibrations against measurement had no crystal with a partly filled 4f shell in the core.", "The remaining notes are on the crystal's structure and ground state.", "Tm is calculated as trivalent, with its 4f electrons held in the core, so their moment and levels are left out. Its PAW file is pslibrary's, regenerated with an added f projector that was set by agreement with VASP.", "Tm's empty 4f level may really lie below the conduction band, and narrow the gap.", "r²SCAN puts Cu's and Ag's filled d levels too high, so such a compound's gap is typically 0.6 to 1.1 eV too narrow, and can close."], "values": {"has_imaginary_modes": false, "highest_frequency_cm-1": 208, "optical_frequencies_at_gamma_cm-1": [27, 32, 40, 40, 46, 49, 50, 50, 58, 59, 59, 72, 73, 75, 75, 79, 88, 89, 98, 100, 114, 123, 123, 126, 127, 129, 134, 136, 138, 146, 146, 146, 149, 156, 157, 163, 167, 169, 173, 174, 175, 180, 196, 198, 207], "highest_longitudinal_frequency_at_gamma_cm-1": 208, "frequencies_at_zone_boundary_cm-1": {"q = (0, 0, 1/2)": [21, 21, 23, 23, 33, 33, 43, 43, 50, 50, 54, 54, 58, 58, 68, 68, 74, 74, 79, 79, 95, 95, 113, 113, 122, 122, 127, 127, 135, 135, 138, 138, 146, 146, 152, 152, 158, 158, 166, 166, 173, 173, 178, 178, 195, 195, 207, 207], "q = (1/2, 0, 0)": [28, 28, 43, 43, 48, 48, 57, 57, 58, 58, 63, 63, 64, 64, 72, 72, 81, 81, 90, 90, 110, 110, 120, 120, 130, 130, 134, 134, 139, 139, 146, 146, 151, 151, 153, 153, 158, 158, 164, 164, 165, 165, 175, 175, 183, 183, 188, 188], "q = (1/2, 0, 1/2)": [28, 28, 44, 44, 48, 48, 54, 54, 58, 58, 61, 61, 72, 72, 74, 74, 81, 81, 82, 82, 117, 117, 118, 118, 133, 133, 134, 134, 138, 138, 143, 143, 152, 152, 152, 152, 158, 158, 162, 162, 170, 170, 173, 173, 183, 183, 188, 188], "q = (0, 1/2, 1/2)": [29, 29, 34, 34, 38, 38, 44, 44, 50, 50, 54, 54, 59, 59, 64, 64, 88, 88, 90, 90, 90, 90, 112, 112, 129, 129, 131, 131, 135, 135, 138, 138, 142, 142, 143, 143, 160, 160, 164, 164, 169, 169, 181, 181, 193, 193, 198, 198], "q = (1/2, 1/2, 0)": [31, 31, 33, 33, 51, 51, 56, 56, 57, 57, 57, 57, 68, 68, 73, 73, 77, 77, 90, 90, 111, 111, 115, 115, 130, 130, 132, 132, 136, 136, 139, 139, 151, 151, 152, 152, 156, 156, 162, 162, 172, 172, 173, 173, 185, 185, 187, 187], "q = (1/2, 1/2, 1/2)": [33, 33, 33, 33, 50, 50, 50, 50, 59, 59, 59, 59, 73, 73, 73, 73, 81, 81, 81, 81, 115, 115, 115, 115, 128, 128, 128, 128, 140, 140, 140, 140, 153, 153, 153, 153, 157, 157, 157, 157, 172, 172, 172, 172, 186, 186, 186, 186], "q = (0, 1/2, 0)": [33, 33, 35, 35, 37, 37, 45, 45, 46, 46, 51, 51, 59, 59, 73, 73, 79, 79, 83, 83, 98, 98, 112, 112, 128, 128, 131, 131, 136, 136, 140, 140, 142, 142, 144, 144, 159, 159, 164, 164, 169, 169, 180, 180, 196, 196, 197, 197]}, "dispersion_cm-1": {"(ζ, 0, 0)": {"ζ = 0": [0, 0, 0, 27, 32, 40, 40, 46, 49, 50, 51, 58, 59, 59, 72, 73, 75, 75, 79, 88, 89, 99, 101, 114, 123, 123, 127, 129, 133, 136, 138, 146, 146, 147, 149, 156, 157, 163, 167, 167, 173, 174, 175, 180, 192, 196, 198, 208], "ζ = 1/4*": [29, 30, 33, 37, 43, 45, 47, 52, 53, 56, 63, 66, 68, 70, 75, 75, 78, 80, 84, 91, 100, 103, 103, 112, 124, 128, 130, 132, 136, 136, 144, 146, 147, 148, 153, 154, 156, 161, 162, 164, 169, 172, 177, 177, 185, 189, 192, 198], "ζ = 1/2": [28, 28, 43, 43, 48, 48, 57, 57, 58, 58, 63, 63, 64, 64, 72, 72, 81, 81, 90, 90, 110, 110, 120, 120, 130, 130, 134, 134, 139, 139, 146, 146, 151, 151, 153, 153, 158, 158, 164, 164, 165, 165, 175, 175, 183, 183, 188, 188]}, "(0, ζ, 0)": {"ζ = 0": [0, 0, 0, 27, 32, 40, 40, 46, 49, 50, 50, 58, 59, 59, 72, 73, 75, 75, 80, 88, 89, 98, 101, 114, 123, 123, 126, 127, 129, 133, 137, 138, 146, 146, 148, 156, 157, 163, 167, 169, 169, 173, 175, 180, 196, 198, 202, 207], "ζ = 1/4*": [21, 23, 30, 33, 35, 39, 44, 47, 47, 48, 52, 55, 57, 58, 64, 70, 73, 78, 86, 93, 95, 99, 102, 116, 126, 127, 127, 130, 131, 135, 137, 138, 144, 144, 146, 152, 157, 161, 164, 167, 168, 173, 178, 180, 195, 197, 200, 201], "ζ = 1/2": [33, 33, 35, 35, 37, 37, 45, 45, 46, 46, 51, 51, 59, 59, 73, 73, 79, 79, 83, 83, 98, 98, 112, 112, 128, 128, 131, 131, 136, 136, 140, 140, 142, 142, 144, 144, 159, 159, 164, 164, 169, 169, 180, 180, 196, 196, 197, 197]}, "(0, 0, ζ)": {"ζ = 0": [0, 0, 0, 27, 32, 40, 40, 46, 49, 50, 50, 58, 59, 60, 72, 73, 75, 75, 79, 88, 89, 98, 101, 114, 123, 123, 126, 129, 133, 136, 138, 139, 146, 147, 149, 156, 157, 160, 163, 169, 173, 174, 175, 180, 194, 196, 207, 207], "ζ = 1/4*": [12, 12, 22, 26, 32, 33, 38, 47, 50, 51, 55, 57, 57, 61, 68, 72, 73, 76, 76, 80, 96, 99, 103, 115, 123, 123, 127, 128, 134, 136, 137, 139, 146, 147, 149, 155, 157, 159, 164, 168, 173, 174, 176, 180, 194, 196, 207, 207], "ζ = 1/2": [21, 21, 23, 23, 33, 33, 43, 43, 50, 50, 54, 54, 58, 58, 68, 68, 74, 74, 79, 79, 95, 95, 113, 113, 122, 122, 127, 127, 135, 135, 138, 138, 146, 146, 152, 152, 158, 158, 166, 166, 173, 173, 178, 178, 195, 195, 207, 207]}}, "density_of_states": {"bin_width_cm-1": 20, "percent_of_modes": [0, 9, 14, 13, 8, 6, 14, 15, 12, 8, 0]}, "mean_frequency_cm-1": 111, "mean_frequency_by_element_cm-1": {"Ag": 68, "Tm": 96, "Se": 141}, "debye_temperature_of_the_mean_frequency_K": 214, "widest_gap_cm-1": 0, "zero_point_energy_meV_per_atom": 20.7, "vibrational_free_energy_meV_per_atom": {"50 K": 19, "100 K": 12, "200 K": -17, "298 K": -57, "600 K": -225, "1000 K": -508}, "vibrational_entropy_J_per_K_mol_atoms": {"50 K": 8.2, "100 K": 19.4, "200 K": 34.6, "298 K": 44.1, "600 K": 61.3, "1000 K": 74.0}, "isochoric_heat_capacity_J_per_K_mol_atoms": {"50 K": 12.2, "100 K": 19.8, "200 K": 23.4, "298 K": 24.2, "600 K": 24.8, "1000 K": 24.9}, "isochoric_specific_heat_at_298_K_J_per_g_K": 0.223, "mean_on_site_force_constant_N_per_m": {"Ag": 38, "Tm": 108, "Se": 101}, "rms_displacement_along_one_axis_at_298_K_Å": {"Ag": 0.168, "Tm": 0.097, "Se": 0.1}, "rms_displacement_along_one_axis_at_0_K_Å": {"Ag": 0.054, "Tm": 0.036, "Se": 0.043}, "rms_displacement_by_axis_at_298_K_Å": {"Ag": {"a": 0.217, "b": 0.131, "c": 0.142}, "Tm": {"a": 0.092, "b": 0.103, "c": 0.096}, "Se": {"a": 0.098, "b": 0.101, "c": 0.099}}}, "structure": {"cell": {"a": 4.169, "b": 6.803, "c": 13.614}, "sites": [["Ag", "4a", 0.0122, 0.208, 0.3761], ["Tm", "4a", 0.2275, 0.7098, 0.3715], ["Se", "4a", 0.2271, 0.585, 0.7258], ["Se", "4a", 0.2324, 0.9846, 0.5276]], "relaxed_in": "r²SCAN", "starting_structure": "a calculated one from the Materials Project"}, "ground_state": {"method": "r²SCAN", "program": "our DFT code", "energy_above_hull_meV_per_atom": 5, "magnetic_order_without_4f_moments": "none"}, "notes_on_the_results": {"notes": ["For the interpolation, each force constant, apart from the dipoles' part, which is summed by Ewald's method, is shared among its pair's periodic images, with weights that fall as the seventh power of their distance, and the shares are then adjusted to meet Born and Huang's conditions of rotational invariance and zero stress. That leaves the modes at the superlattice's own wavevectors as they were calculated.", "The zone's boundary is listed only where a wave doubles the cell. The softest mode there has 44% of its kinetic energy on Ag, 28% on Tm and 28% on Se. Ag moves furthest.", "The spectrum has no gap wider than 6 cm⁻¹.", "The dispersion's lines are in the reciprocal axes of the conventional cell, and run from Γ up to the wave that doubles the primitive cell. A point with * is interpolated, which is least sure for the lowest branches, and can make a real mode imaginary, or an imaginary one real. At ζ = 0 the longitudinal modes have their shift for that direction. On a superlattice under 10 Å across, a low mode with * can be off by half or more, as one was in our test of HfVGe.", "The remaining notes are on the crystal's structure and ground state.", "The crystal lies 5 meV per atom above another structure of this formula, one built by analogy with a form of TmAgTe₂, in space group P-42_1m."]}, "run_times": {"this_property": ["Our DFT code, r²SCAN single point (16 atoms, 64 k-points): 43 s on 4 vCPUs (Intel Xeon).", "Our DFT code, r²SCAN single point, 108 runs: from 13 s (16 atoms, 64 k-points) to 2.5 min (32 atoms, 32 k-points) on 16 vCPUs, summing to 2.0 h.", "Our DFT code, r²SCAN DFPT permittivity and Born charges with their ground state (16 atoms, 48 k-points, 960-point k-mesh for the field's response in a reduced basis): 12 min on 16 vCPUs (Intel Xeon).", "phonopy, phonon spectrum and thermal properties from given force constants (16 atoms): 5 s on 4 vCPUs (Intel Xeon).", "phonopy, phonon spectrum and thermal properties from given force constants (16 atoms): 17 s on 1 vCPU (Intel Xeon).", "phonopy, phonon density of states from given force constants (16 atoms): 3 s on 1 vCPU (Intel Xeon).", "phonopy, phonon dispersion from given force constants (16 atoms): 1 s on 1 vCPU (Intel Xeon).", "Together these used 36 vCPU-hours."]}}